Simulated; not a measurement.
{"formula": "Ti4V3Cr5", "space_group": "Amm2", "property": "plasma frequency and Fermi velocity", "method": {"name": "r²SCAN", "program": "The DFT code and BoltzTraP2 26.3.1", "known_error": "In our tests on 28 metals, its plasma frequencies missed the measured ones by 13% in the median and were mostly too high, most of all in the magnets Fe and FeSn, at 1.7 and 2.6 times the measured."}, "notes": ["BoltzTraP2 interpolated the bands from 2710 irreducible k-points. The sums over the Fermi surface are at 300 K, without spin–orbit coupling. The plasma frequency is Drude's, unscreened. All electrons are taken to have one mean free path λ, which isn't calculated. Correlations that make electrons heavier are left out.", "These are the figures of the magnetic order that is given, and can change much with that order.", "The remaining notes are on the crystal's structure and ground state.", "r²SCAN puts the magnetic metals Cr, Fe and Co too low in energy beside many of their compounds, so one that has been made can seem unstable, most of all where that element is among its competing phases."], "caution": "The crystal's structure or ground state is in some doubt; see the notes after the results.", "structure": {"cell": {"a": 7.986, "b": 4.87, "c": 8.55}, "sites": [["Ti", "4c", 0.1916, 0, 0], ["Ti", "4c", 0.316, 0, 0.3321], ["V", "2a", 0, 0, 0.4927], ["V", "4c", 0.2534, 0, 0.6676], ["Cr", "2b", 0.5, 0, 0.8385], ["Cr", "4d", 0, 0.2444, 0.2502], ["Cr", "4e", 0.5, 0.2428, 0.0804]], "relaxed_in": "r²SCAN", "starting_structure": "a guess, made by putting other elements into another crystal's structure, and relaxing or resizing it with learned potentials"}, "values": {"plasma_frequency_eV": 2.98, "rms_fermi_velocity_1e5_m_per_s": 2.12, "resistivity_times_mean_free_path_1e-16_ohm_m2": 13.5, "lowest_plasma_frequency_eV": 1.31, "highest_plasma_frequency_eV": 3.57, "resistivity_times_mean_free_path_along_best_axis_1e-16_ohm_m2": 9.82, "resistivity_times_mean_free_path_along_worst_axis_1e-16_ohm_m2": 50.6}, "ground_state": {"method": "r²SCAN", "program": "dft", "energy_above_hull_meV_per_atom": 87, "magnetic_order": "antiferromagnetic", "kind_of_order_is_decided_in_this_method": false}, "notes_on_the_results": {"notes": ["The plasma frequency is 3.57 eV along c, 3.47 along b and 1.31 along a, with a root mean square of 2.98. On their own k-mesh, these sums have 1.04 states per eV and atom at the Fermi level.", "The resistivity times λ is 9.82 × 10⁻¹⁶ Ω m² along c, 9.97 along b and 50.6 along a, with a harmonic mean of 13.5.", "The remaining notes are on the crystal's structure and ground state.", "The magnetic order is undecided, since the lowest states are too close to rank with confidence. DFT often gives a metal weak moments that the real one lacks, so this one's may not be real."]}, "run_times": {"this_property": ["r²SCAN single point with band energies, 12 runs (12 atoms, 600 k-points, spin-polarised): from 89 s (bands at 484 k-points) to 3.4 min (bands at 542 k-points) on 16 vCPUs (AMD EPYC), summing to 28 min.", "BoltzTraP2, band interpolation and Boltzmann transport, 4 runs (12 atoms, 26 bands): from 7 s (156 irreducible k-points) to 74 s (2,710 irreducible k-points) on 4 vCPUs, summing to 1.7 min.", "Together these used 7.7 vCPU-hours."]}}